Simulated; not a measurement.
{"formula": "YScGe2", "space_group": "Pmc2_1", "property": "relaxed structure and formation energy", "method": {"name": "r²SCAN", "program": "dft", "known_error": "On alloys and other crystals with few anions or none in our tests, it missed measured formation enthalpies by 0.05 eV per atom and volumes by 1.5% on average. Its competing phases and elements may have used any of our builds. Put on one zero, their energies agreed within 0.13 meV per atom in nine of ten, but about one magnetic run in fifty ended in another state."}, "notes": ["A learned potential took the relaxation's first steps, and DFT finished it. No distortion of lower symmetry was looked for, except any that an order of spins or orbitals brings, so the crystal may be unstable against one.", "The hull is built from a list of measured and predicted phases of these elements, in the same method. Most of those were relaxed by a learned potential and then loosely by DFT, which in a few left the potential's cell as it was.", "In our tests the cohesive energies of 22 transition metals missed by 0.4 eV per atom on average, and a compound carries its elements' errors in proportion.", "The states at the Fermi level are averaged over about 0.1 eV.", "A label such as Ge1 counts that element's sites, in the structure's order.", "The formation energy is relative to hcp Y (ferromagnetic in r²SCAN, unlike the real metal; the moments lower that metal by about 40 meV per Y atom), hcp Sc (ferromagnetic in r²SCAN, unlike the real metal; the moments lower that metal by about 40 meV per Sc atom) and diamond Ge."], "structure": {"cell": {"a": 3.851, "b": 5.616, "c": 7.753}, "sites": [["Y", "2a", 0, 0.1307, 0], ["Sc", "2b", 0.5, 0.3707, 0.3608], ["Ge", "2a", 0, 0.3976, 0.6369], ["Ge", "2b", 0.5, 0.1065, 0.7225]], "relaxed_in": "r²SCAN", "before_relaxation": {"source": "a calculated one from the Alexandria database", "space_group": "Pmc2_1", "cell": {"a": 3.879, "b": 5.63, "c": 7.76}, "sites": [["Y", "2a", 0, 0.1301, 0], ["Sc", "2b", 0.5, 0.3706, 0.3625], ["Ge", "2a", 0, 0.3995, 0.6385], ["Ge", "2b", 0.5, 0.1045, 0.7227]]}}, "values": {"formation_energy_eV_per_atom": -0.898, "energy_above_hull_meV_per_atom": 40, "cohesive_energy_eV_per_atom": 4.88, "band_gap_eV": 0.0, "states_at_fermi_level_per_eV_per_atom": 0.43, "unenhanced_sommerfeld_coefficient_mJ_per_K2_per_mol_of_atoms": 1.01, "density_g_per_cm3": 5.53, "volume_Å3_per_atom": 20.96, "magnetic_order": "none", "dimensions_of_bonding": 3, "is_polar": true, "nearest_neighbours_Å": {"Ge–Ge": 2.61, "Y–Ge": 2.85, "Sc–Ge": 2.88}, "neighbours": {"Y": "7 Ge at 2.85 to 3.19 Å and 6 Sc (2 at 3.57, 2 at 3.58 and 2 at 3.65 Å)", "Sc": "7 Ge at 2.88 to 3.17 Å and 6 Y (2 at 3.57, 2 at 3.58 and 2 at 3.65 Å)", "Ge1": "2 Ge at 2.61 Å, 3 Y (1 at 2.85, 1 at 3.15 and 1 at 3.19 Å) and 4 Sc (2 at 2.88 and 2 at 2.90 Å)", "Ge2": "2 Ge at 2.61 Å (95° apart), 3 Sc (1 at 2.89, 1 at 3.13 and 1 at 3.17 Å) and 4 Y (2 at 2.89 and 2 at 2.91 Å)"}, "shortest_distances_of_other_pairs_Å": {"Y–Y": 3.85, "Sc–Sc": 3.85}, "lowest_mixture_of_other_formulas": [{"formula": "Y2Sc3Ge4", "space_group": "P2_1/c", "share_of_atoms": 0.562, "formation_energy_eV_per_atom": -1.011, "structure_is_by_analogy": true}, {"formula": "Y2Ge3", "space_group": "Fmmm", "share_of_atoms": 0.312, "formation_energy_eV_per_atom": -0.826, "structure_is_from": "our own calculations"}, {"formula": "ScGe", "space_group": "Cmcm", "share_of_atoms": 0.125, "formation_energy_eV_per_atom": -0.895, "structure_is_from": "the Materials Project"}], "energy_above_that_mixture_meV_per_atom": 40}, "notes_on_the_results": {"notes": ["Another structure of this formula, one from Alexandria in space group Amm2, lies 7 meV per atom below the crystal. That structure has a formation energy of −0.905 eV per atom and 21.0 Å³ per atom, and is listed with 4 atoms in its primitive cell. On its own mesh of k-points, that structure's gap is zero in r²SCAN.", "No lower state came from starting with parallel or opposed spins."]}, "run_times": {"relaxation_and_ground_state": ["The learned potential PET-MAD, first guess at the structure, which DFT may not use (8 atoms): 12 s on 4 vCPUs (AMD EPYC).", "r²SCAN single point, 10 runs (8 atoms): from 13 s (250 k-points, light settings) to 42 s (540 k-points) on 4 vCPUs (Intel Xeon), summing to 4.8 min.", "r²SCAN single point, 4 runs (16 atoms, spin-polarised, light settings): from 24 s (5×5×5 k-mesh) to 36 s (120 k-points) on 16 vCPUs (Intel Xeon), summing to 2.0 min.", "r²SCAN relaxation (8 atoms, 240 k-points, 6 steps): 7 s on 16 vCPUs (AMD EPYC).", "r²SCAN single point with band energies (8 atoms, 280 k-points, bands at 212 k-points): 10 s on 16 vCPUs (AMD EPYC).", "Together these used 56 vCPU-minutes."]}}